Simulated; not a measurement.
{"formula": "MgVO3", "space_group": "P-1", "property": "magnetic ground state among collinear orders", "method": {"name": "r²SCAN+U (U = 1 eV on V)", "program": "dft", "known_error": "On oxides and halides with a U in our tests, it told rightly whether a magnet has a net moment or is an antiferromagnet in 158 of 184, missed measured ordered moments by 0.3 μB on average, and gave an order to 10 of 11 that really have none. Its competing phases and elements may have used any of our builds. Put on one zero, their energies agreed within 0.13 meV per atom in nine of ten, but about one magnetic run in fifty ended in another state."}, "notes": ["The moments are spins alone, and a site's is that within a sphere whose radius is about 0.4 of its atom's shortest bond.", "A label such as O1 counts that element's sites, in the structure's order.", "A U can give moments to a compound with one d electron that really has none, as it does the metal SrVO₃, and VO₂, whose ions really pair.", "With a U, an order of the d orbitals can distort a crystal far more than it really does."], "caution": "Some of these results are doubtful; see the notes after them.", "values": {"magnetic_order": "antiferromagnetic", "kind_of_order_is_decided_in_this_method": true, "net_moment_μB_per_formula_unit": 0.0, "site_moments_μB": {"V": [0.75, -0.75], "O1": [0.05, -0.05]}, "list_of_orders_from_another_structure_or_filling": [{"order": "spins opposed in none of the V–V pairs at 2.94 Å and all at 4.07 Å", "energy_meV_per_magnetic_atom": -1.0}, {"order": "parallel spins", "energy_meV_per_magnetic_atom": 0}, {"order": "spins opposed in 1/3 of the V–V pairs at 2.94 Å and all at 4.07 Å", "energy_meV_per_magnetic_atom": 2.4}, {"order": "spins opposed in 1/3 of the V–V pairs at 2.94 Å and half at 4.07 Å", "energy_meV_per_magnetic_atom": 4.1}, {"order": "the ground state's order (spins opposed in 1/3 of the V–V pairs at 2.94 Å and none at 4.07 Å)", "energy_meV_per_magnetic_atom": 4.1}, {"order": "spins opposed in all of the V–V pairs at 2.94 Å and all at 4.07 Å", "energy_meV_per_magnetic_atom": 8.6}]}, "structure": {"cell": {"a": 4.935, "b": 5.025, "c": 5.398, "alpha": 62.42, "beta": 64.27, "gamma": 61.15}, "sites": [["Mg", "2i", 0.1499, 0.1411, 0.0675], ["V", "2i", 0.3564, 0.3368, 0.4483], ["O", "2i", 0.0753, 0.4438, 0.2646], ["O", "2i", 0.2704, 0.9363, 0.7396], ["O", "2i", 0.4661, 0.7229, 0.2617]], "relaxed_in": "r²SCAN+U (U = 1 eV on V)", "starting_structure": "a calculated one from the Alexandria database"}, "ground_state": {"method": "r²SCAN+U", "program": "dft", "energy_above_hull_meV_per_atom": 21}, "notes_on_the_results": {"notes": ["By their coarse meshes of k-points, the list's energies can be several meV off.", "The runs in the list of orders had another structure, spin state or filling of the orbitals than the ground state, so their energies don't measure the coupling of its spins.", "The crystal's relaxation began in space group R-3 with 10 atoms in the primitive cell, and didn't keep that symmetry.", "The crystal lies 21 meV per atom above another structure of this formula, one from the Materials Project in space group Cmcm.", "Spins are opposed in all of the V–V pairs at 2.84 Å and in none at 2.97 Å. The spins form alternating (0 1 −2) layers, 1.8 Å apart.", "This is the lowest state found from ten collinear starts. The list's distances and energies, per V, are from rougher runs with fewer k-points, on the structure to which parallel spins first relaxed. With the two compared states relaxed and with the full k-points, this state lies 8.6 meV per V below parallel spins. The order that is lowest in the list has no final run to set against this one, so the pattern of the opposed spins is in doubt. The list leaves out further states.", "This order ends lower than in the list, after a relaxation that strains the crystal by up to 2.4% and shifts atoms by up to 0.08 Å.", "Parallel spins end 111 meV per V lower from a later start than from their first one, which may come from another structure, other moments or another filling of the orbitals.", "The electrons with a U may settle in several states, and this is the lowest that a search found in this cell. The orbitals with a U have less symmetry than the starting structure, and the atoms were free to follow."]}}